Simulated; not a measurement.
{"formula": "CaBiVO5", "space_group": "P-1", "property": "orbital make-up of the electronic states", "method": {"name": "r²SCAN, with Löwdin's projections of the states", "program": "our DFT code", "known_error": "In our tests on 61 crystals, our DFT code and VASP agreed within 0.05 eV on a centre and 1 point on a share nine times in ten, but another choice of orbitals often changes a share by 10 to 60% of itself, and typically moves a centre by 0.1 eV, or by 0.3 for an early metal's d and 0.7 for a metal's p."}, "notes": ["Our DFT code projects the states on free atoms' orbitals, made orthogonal by Löwdin's method, and our own script averages over energy, so counts and shares are approximate.", "A shell's centre is the mean energy of the middle 80% of its filled states, over all its element's atoms, and its marks are the means around their 10% and 90% points. Its count includes its share of the bonds, so a formally empty shell has one too.", "What a shell has below the lowest energy that is counted, as in the 2s bands of N, O and F, is left out, so its count can be short.", "Energies are from the valence-band top, and states are counted down to −12 eV, or −17 for Bi 6s. A shell may have gaps between its marks, so its centre is a mean and needn't be a level. Weight in a distant band can pull a mark far out, and the centre too.", "The shares of the highest filled and the lowest empty state are means over any states that are degenerate with them. Those within 0.3 eV can differ, since a flatter band nearby can outweigh that state.", "The rest of the states lies in shells that aren't named, such as most elements' outer s, or in no orbital, as between the atoms. Most metals' empty p shells aren't projected on, so their neighbours' counts and shares take in part of that weight.", "The empty d shell of Ca is projected on for the shares, and not for the counts.", "The d shell of Ca is wide enough to take in part of the neighbours' states, so its weight in the filled states can be too high.", "These states are calculated without spin–orbit coupling, which would split Bi 6p."], "caution": "The crystal's structure or ground state is in some doubt; see the notes after the results.", "structure": {"cell": {"a": 5.601, "b": 6.995, "c": 6.998, "alpha": 69.53, "beta": 66.89, "gamma": 84.25}, "sites": [["Ca", "2i", 0.115, 0.1258, 0.1862], ["Bi", "2i", 0.441, 0.2473, 0.4889], ["V", "2i", 0.2166, 0.6612, 0.123], ["O", "2i", 0.0422, 0.1852, 0.8036], ["O", "2i", 0.1641, 0.41, 0.2921], ["O", "2i", 0.2502, 0.68, 0.862], ["O", "2i", 0.2829, 0.0014, 0.4618], ["O", "2i", 0.479, 0.7626, 0.1175]], "relaxed_in": "r²SCAN", "starting_structure": "a calculated one from the Open Quantum Materials Database"}, "values": {"filled_shells": {"Bi 6s": {"electrons_per_atom": 1.7, "centre_eV": -7.86, "lower_mark_eV": -9.6, "upper_mark_eV": -0.8}, "Bi 6p": {"electrons_per_atom": 1.3, "centre_eV": -3.39, "lower_mark_eV": -4.7, "upper_mark_eV": -1.0}, "V 3d": {"electrons_per_atom": 3.0, "centre_eV": -3.48, "lower_mark_eV": -4.4, "upper_mark_eV": -2.2}, "O 2p": {"electrons_per_atom": 5.0, "centre_eV": -2.37, "lower_mark_eV": -4.2, "upper_mark_eV": -0.9}}, "shares_within_0.3_eV_of_the_valence_band_top_percent": {"O 2p": 71, "Bi 6s": 16, "Bi 6p": 7, "V 3d": 2, "Ca 3d": 1, "the rest": 2}, "shares_within_0.3_eV_of_the_conduction_band_bottom_percent": {"V 3d": 64, "O 2p": 18, "Bi 6p": 12, "Ca 3d": 1, "the rest": 4}, "shares_of_the_highest_filled_state_percent": {"O 2p": 68, "Bi 6s": 18, "Bi 6p": 9, "V 3d": 2, "Ca 3d": 1, "the rest": 2}, "shares_of_the_lowest_empty_state_percent": {"V 3d": 65, "Bi 6p": 17, "O 2p": 14, "Ca 3d": 1, "the rest": 4}}, "ground_state": {"method": "r²SCAN", "program": "our DFT code", "energy_above_hull_meV_per_atom": 10, "magnetic_order": "none"}, "notes_on_the_results": {"notes": ["The remaining notes are on the crystal's structure and ground state.", "The crystal lies 10 meV per atom above another structure of this formula, a measured one (COD 2002619) in space group Pbca.", "Without spin–orbit coupling, a wide gap in r²SCAN of an oxide of Bi is typically within about 10% of the measured edge of absorption."]}, "run_times": {"this_property": ["Our DFT code, r²SCAN single point with density of states, 2 runs (16 atoms, 80 k-points, 891-point k-mesh for the density of states): 48 to 51 s each on 16 vCPUs (AMD EPYC).", "Of these, the runs added for the analysis of the shells (methods run: r²SCAN) used 13 vCPU-minutes.", "Of these, the runs added for the analysis of the band edges (methods run: r²SCAN) used 14 vCPU-minutes.", "A calculation may also rest on runs that weren't added for it."]}}